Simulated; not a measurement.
{"formula": "Ca6SnO8", "space_group": "Fm-3m", "property": "core-level shift in X-ray photoemission", "of": {"line": "Ca 2p", "reference": "calcium, in space group 225"}, "method": {"name": "r²SCAN without spin–orbit coupling, with a core electron taken out of one atom in a supercell of 60 atoms, and the valence electrons relaxed (ΔSCF). Our own script subtracts the reference crystal's result", "program": "VASP 6.6.1, with our DFT code and pydefect 0.10.1 for a charged supercell's images", "known_error": "In our tests on 16 lines of oxides with a gap, 11 shifts were 0.4 to 1.5 eV above the measured ones, by 1.1 on average, and the others, which were Ti's and those of the narrow-gap Bi₂O₂Se, were up to 0.8 below them."}, "notes": ["The hole leaves the supercell charged. The screening part includes a correction of +0.64 eV for its periodic images, with the electrons' permittivity of 3.3 that our DFT code gives in r²SCAN.", "Counted from the valence band's top, as the known error's measurements of such crystals are too, a shift tells as much of that top as of the atom's charge. Counted from the Fermi level, as most spectra are, the line would lie higher by up to that top's real distance from the conduction band. The top is r²SCAN's, whose error differs between kinds of state, so a small shift between two crystals with unlike tops may be the functional's.", "A positive shift is a higher binding energy than the reference's. The initial-state part is from the level's depth in the ground state, and the screening part is positive where the hole is screened less well than in the reference. Satellites, vibrations and surfaces are left out.", "The level's depth is from the crystal's own cell, and the screening part from two runs of the supercell with the same settings, with the hole and without. There the hole's atom is a species of its own, and the others may have softer PAW files.", "The reference was calculated at its measured structure.", "The remaining notes are on the crystal's structure and ground state.", "The gap in r²SCAN is typically 20 to 30% too narrow, by our tests."], "structure": {"cell": {"a": 9.521}, "sites": [["Ca", "24d", 0, 0.25, 0.25], ["Sn", "4a", 0, 0, 0], ["O", "8c", 0.25, 0.25, 0.25], ["O", "24e", 0.2208, 0, 0]], "relaxed_in": "r²SCAN", "starting_structure": "a calculated one, made by putting other elements into a structure from the Materials Project or the Crystallography Open Database and relaxing it with the learned potential PET-OMat"}, "values": {"binding_energy_from_the_valence_band_top_eV": 343.59, "binding_energy_shift_eV": -2.61, "initial_state_part_eV": -5.24, "screening_part_eV": 2.64, "counted_from": "the valence band's top", "reference_counted_from": "the Fermi level"}, "ground_state": {"method": "r²SCAN", "program": "our DFT code", "energy_above_hull_meV_per_atom": 14, "magnetic_order": "none"}, "run_times": {"this_property": ["Our DFT code, r²SCAN DFPT permittivity and Born charges with their ground state (15 atoms, 4×4×4 k-mesh, 4×4×4 k-mesh for the density and further k-points of its own for the field's response): 6 s on 16 vCPUs (AMD EPYC).", "pydefect, image-charge correction: 2 s on 4 vCPUs (Intel Xeon).", "Its runs, timed or not, include those on its reference."]}}